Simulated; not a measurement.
{"formula": "BaAsS3", "space_group": "Pna2_1", "property": "plasma frequency and Fermi velocity", "method": {"name": "r²SCAN+rVV10", "program": "The DFT code and BoltzTraP2 26.3.1", "known_error": "In our tests on 28 metals, its plasma frequencies missed the measured ones by 13% in the median and were mostly too high, most of all in the magnets Fe and FeSn, at 1.7 and 2.6 times the measured."}, "caution": "Some of these results are doubtful; see the notes after them.", "structure": {"cell": {"a": 8.275, "b": 6.784, "c": 9.355}, "sites": [["Ba", "4a", 0.0848, 0.0446, 0], ["As", "4a", 0.0898, 0.5404, 0.2193], ["S", "4a", 0.0178, 0.4429, 0.5], ["S", "4a", 0.1954, 0.8203, 0.2829], ["S", "4a", 0.215, 0.8252, 0.7149]], "relaxed_in": "r²SCAN+rVV10", "starting_structure": "a calculated one from the Alexandria database"}, "values": {"plasma_frequency_eV": null, "rms_fermi_velocity_1e5_m_per_s": null, "resistivity_times_mean_free_path_1e-16_ohm_m2": null}, "ground_state": {"method": "r²SCAN+rVV10", "program": "dft", "energy_above_hull_meV_per_atom": 100, "magnetic_order": "none"}, "notes_on_the_results": {"notes": ["BoltzTraP2 interpolated the bands from 9016 irreducible k-points. The sums over the Fermi surface are at 300 K, without spin–orbit coupling. The plasma frequency is Drude's, unscreened. All electrons are taken to have one mean free path λ, which isn't calculated. Correlations that make electrons heavier are left out. The figures below failed a check, so they are only a guide, and aren't given as values.", "The plasma frequency is 2.72 eV along c, 0.35 along b and 0.26 along a, with a root mean square of 1.59. The root-mean-square velocity is 3.84 × 10⁵ m/s. On their own k-mesh, these sums have 0.17 states per eV and atom at the Fermi level.", "The resistivity times λ is 28.6 × 10⁻¹⁶ Ω m² along c, 921 along b and 2100 along a, with a harmonic mean of 82.2. A product of over 999 isn't given as a value, since it is only rough, and the k-mesh's noise can make it far too low.", "These figures aren't settled: between the two densest k-meshes that were used, the lowest, the middle and the highest plasma frequency differ by 0.12, 0.03 and 0.21 eV, and their root mean square by 7%.", "The remaining notes are on the crystal's structure and ground state.", "Another structure of this formula, one built by analogy with a form of BaPS₃, in space group P2_1/c, lies 95 meV per atom below the crystal.", "The ground state's bands, in r²SCAN+rVV10, touch or overlap only slightly, and that functional can close a real gap."]}, "run_times": {"this_property": ["r²SCAN+rVV10 single point with band energies, 22 runs (20 atoms, 96 k-points): from 34 s (bands at 39 k-points) to 4.7 min (bands at 1,127 k-points) on 16 vCPUs, summing to 48 min.", "BoltzTraP2, band interpolation and Boltzmann transport, 5 runs (20 atoms, 4 bands): from 2 s (84 irreducible k-points) to 9 s (1,264 irreducible k-points) on 4 vCPUs, summing to 19 s.", "BoltzTraP2, band interpolation and Boltzmann transport, 2 runs (20 atoms, 4 bands): 36 s (3,355 irreducible k-points) and 4.8 min (9,016 irreducible k-points) on 32 vCPUs (AMD EPYC).", "Together these used 16 vCPU-hours."]}}